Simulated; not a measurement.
{"formula": "Ca2BiCrO6", "space_group": "P2_1/m", "property": "a calculation that gave no result", "of": {"calculation": "magnetocrystalline anisotropy", "settings": {"functional": "r2SCAN", "self-consistent": false}}, "method": {"name": "magnetocrystalline anisotropy, for the crystal as relaxed in r²SCAN+U (U = 1 eV on Cr)", "program": "dft"}, "notes": ["The remaining notes are on the crystal's structure and ground state.", "In our tests on oxides, the gap in r²SCAN with a U missed measured ones by 0.5 eV on average, and was about as often too wide as too narrow.", "r²SCAN+U can choose the wrong magnetic order, or give one to a crystal that really has none."], "structure": {"cell": {"a": 5.441, "b": 7.956, "c": 5.654, "beta": 89.84}, "sites": [["Ca", "2e", 0.0198, 0.25, 0.4243], ["Ca", "2e", 0.4917, 0.25, 0.9542], ["Cr", "2a", 0, 0, 0], ["Bi", "2d", 0.5, 0, 0.5], ["O", "2e", 0.614, 0.25, 0.542], ["O", "2e", 0.9052, 0.25, 0.0328], ["O", "4f", 0.1912, 0.0554, 0.7034], ["O", "4f", 0.2983, 0.056, 0.1963]], "relaxed_in": "r²SCAN+U (U = 1 eV on Cr)", "starting_structure": "a guess, made by putting other elements into a known structure and scaling its cell"}, "ground_state": {"method": "r²SCAN+U", "program": "dft", "energy_above_hull_meV_per_atom": 117, "magnetic_order": "antiferromagnetic"}, "notes_on_the_results": {"notes": ["The anisotropy is not settled, since second variation comes out unstable, and self-consistent runs alone aren't made for an order of so low a symmetry. The finest k-mesh has 64 points, with a smearing of 0.05 eV. An unstable response may be the method's fault, or the calculated collinear order may be no minimum.", "The remaining notes are on the crystal's structure and ground state.", "The crystal lies 117 meV per atom above another structure of this formula, one from OQMD in space group Cmc2_1."]}, "run_times": {"this_calculation": ["r²SCAN single point with force-theorem magnetic anisotropy, stopped by an error, 3 runs (20 atoms, 64 k-points, spin-polarised): 52 s to 1.8 min each on 16 vCPUs (AMD EPYC), summing to 3.6 min.", "r²SCAN single point (20 atoms, 64 k-points, spin-polarised): 26 s on 16 vCPUs (AMD EPYC).", "pymatgen, Ewald sums of magnetic dipoles: 1 s on 4 vCPUs (AMD EPYC).", "Together these used 65 vCPU-minutes."]}}